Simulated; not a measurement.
{"property": "core-level binding energies and their shifts (XPS)", "surface": "dried amorphous SiO₂, with strained, exposed Si and 1.4 free OH per nm²", "species": "MgCp2 (bis(cyclopentadienyl)magnesium), adsorbed whole. Its Mg is bonded to 1 O of the surface; 1 of its C is bonded to 1 Si of the surface. Within the adsorbate 3 Mg–C bonds opened.", "structure_from": "r²SCAN+rVV10 in our DFT code relaxed it, after a search with a learned potential. It's the lowest structure found in which the adsorbate stays whole, but the search also met a lower product of a reaction.", "series": ["Core levels after adsorption of the compounds MCp2 on dried amorphous SiO₂, with strained, exposed Si and 1.4 free OH per nm², changing the central atom M", "Core levels after adsorption of MgCp2 on amorphous SiO₂, changing how the surface is ended"], "slab": "The slab was cut from a glass that the learned potential PET-MAD-S 1.6 quenched from the melt, and that r²SCAN+rVV10 relaxed to zero stress. Its lower part is held, and the cut bonds there are capped with H or OH. That potential chose which silanols to condense, and annealed the top, and r²SCAN+rVV10 then chose among several forms. Here its cell has 58 O, 29 Si, 18 H, Mg and 10 C in all, on 1.45 nm², which makes 0.69 of the added species per nm². This is one patch of 1.5 nm² of one glass, whose sites differ from each other and from other patches'. It has strained small rings, and hollows about 5 Å deep. Its two silanols are a vicinal pair, with no hydrogen bond. One top Si is strongly flattened, and may be unusually reactive. The clean face is metastable, as a rearranged form of a slab of 95 atoms lies about 2.4 eV lower in r²SCAN+rVV10.", "definition": "A binding energy is the energy that takes one electron out of that atom's core shell, with the other electrons relaxed and the nuclei held, as in the main line of an X-ray photoelectron spectrum (XPS). It counts from the clean face's vacuum level, with the substrate's own lines held where they are on the clean face, as spectra are aligned in practice. A measured spectrum counts from the sample's Fermi level, and so lies several eV lower, so it's the distances between the lines here, the substrate's included, that compare with one. A shift is this line less the other, so that a positive one is a higher binding energy. Its initial-state part is the change in the depth of the shell's Kohn–Sham level without a hole, and its final-state part is the rest, which is negative where the hole is better screened. Satellites, multiplets and vibrations are left out.", "method": "Plane-wave PAW DFT in VASP 6.6.1, in r²SCAN, HSE06 and PBEsol, all on that one structure, with a cutoff of 450 eV, real-space projectors, Gaussian smearing of 0.05 eV, the Γ point, and the Coulomb kernel cut off across the vacuum. The PAW files are O, Si_GW, H, Mg_GW and C. Each energy is the difference of two self-consistent total energies, with and without the hole (ΔSCF). The hole is spherical and has no spin, and the rest of the core is frozen. The runs have no spin. The electron leaves the slab. Our own classical correction turns the thin slab, with a hole in every cell, into a thick solid with one hole. It treats the hole as a charge in a layered dielectric (after Komsa and Pasquarello, Phys. Rev. Lett. 110, 095505, 2013), whose permittivity is the slab's own answer to a field in r²SCAN. With a hole the bands' fillings are held, with few or no empty bands, so VASP's warnings of too few bands and of their order are expected. The energy is minimised until a step gains under 3 meV, or for at most 16 steps (twice, if those still gain over 30), in PBEsol from the ground state's orbitals, and then in each other functional from the last one's. That aims at the state which grows out of the ground state, though where the hole pulls an empty level down, electrons can drift into it. Charges are Bader's, from critic2, and count the hole's own. They're only a rough guide to a shift, since a hole makes its atom's basin swell, and the border between two atoms of one element moves easily. So a species' gain of Bader electrons overstates what the hole draws from the slab, most of all where its atom is bonded to the surface. A bond here is a distance within about 0.4 Å of the sum of two covalent radii.", "scale": "The calculation gives only differences, so each functional is made to match one measured line of each element, which no shift depends on: Mg 2p3/2 at 49.5 eV from the Fermi level in magnesium (as given by the X-Ray Data Booklet), with HSE06 made to match r²SCAN on MgCp2 gas instead; C 1s at 290.84 eV in CH4 gas (as given by Wang and Chong, 2025); Si 2p3/2 at 107.1 eV in SiH4 gas (our estimate from the 107.3 eV that Ozaki et al., 2016 give for Si 2p, which we take for the doublet's centre); O 1s at 539.9 eV in H2O gas (as given by Ozaki et al., 2016). ", "known_errors": "Our lab check was on OH, water and small molecules on oxides, half of them on TiO₂. r²SCAN missed 14 measured shifts between two lines of one element in one sample by 0.30 eV on average, or 11% of their mean size (HSE06 by 0.31 eV and PBEsol by 0.29 eV), and by 1.1 at most, and had the right sign in 14 of the 14 of 0.2 eV or more. It missed 4 distances between lines of unlike elements by 0.34 eV on average, or 0.16% (HSE06 by 0.26 eV and PBEsol by 0.53 eV), and by 0.5 at most. That met our own marks. It had no case like this one, with such a species on this sort of substrate, so these values' errors may be larger. The scale of Mg is set in a metallic crystal, and carries over to other materials less well. On such scales r²SCAN's binding energies of gases were off from measurements by -0.1 to +0.1 eV for Sn, -1.2 to -0.3 eV for Ti, -1.1 to -0.3 eV for Cr, +0.3 to +0.4 eV for Fe and +0.2 to +0.9 eV for Co (at most 0.3%), and no other element was tested. A distance between such a line and another element's has that error too, and shifts between like compounds should be surer. On the molecules by which we chose the PAW files, r²SCAN's shifts differed on average from those of all-electron PySCF, whose whole core relaxes, by 0.29 eV for Mg (12%; 4 molecules; 0.07 eV in the final-state part alone), 0.05 eV for C (1%; 10 molecules; 0.03 eV in the final-state part alone), 0.18 eV for Si (7%; 6 molecules; 0.11 eV in the final-state part alone) and 0.03 eV for O (2%; 8 molecules; 0.05 eV in the final-state part alone). In tests on a few insulators and semiconductors, a line moved by 0.03 eV on average and 0.16 at most with the holes twice as far apart, at the same coverage (21 holes, in PBEsol); by 0.03 eV on average and 0.10 at most with a thicker slab (9 holes, in PBEsol); by 0.01 eV on average and 0.08 at most with a finer k-mesh (15 holes, in PBEsol); by 0.03 eV on average and 0.13 at most with a cutoff of 600 eV and exact projectors (9 holes, in r²SCAN). Between our thin slabs of one compound, the distance of the substrate's own lines from each other varies by up to about 0.4 eV (0.7 in SrTiO₃). No shift of a surface species from a free molecule was checked against measurements, and such a one also has the error of the face's vacuum level. The lines are for this coverage, and include the field of the species in the other cells. In three PBEsol tests outside metals, a quarter of the coverage moved a line by 0.14 to 0.37 eV, or 14 to 27% of the species' change to the vacuum level. A line also depends on its structure: bonds 0.02 Å shorter moved one molecule's Hf 4f by 0.22 eV.", "doubts_on_the_structure": ["It counts as whole, but has 3 Mg–C bonds stretched by over 18%, and so has gone part of the way to a reaction."], "substrate": {"about": "Its own lines are of a hole on one atom near the clean slab's middle, which is only 5 Å under its outermost atoms, moved by their initial-state shifts to the mean of that element's atoms there.", "binding_energy_eV": {"Si 2p3/2": {"r²SCAN": 108.81, "HSE06": 108.85, "PBEsol": 108.57}, "O 1s": {"r²SCAN": 538.17, "HSE06": 538.16, "PBEsol": 538.18}}, "standard_deviation_of_those_atoms'_levels_in_r²SCAN_eV": {"Si": 0.18, "O": 0.16}, "electronic_permittivity_in_the_slab's_middle_in_r²SCAN": 2.3, "change_of_the_vacuum_level_from_the_clean_face's_in_r²SCAN_eV": -0.85}, "lines": [{"line": "Mg 2p3/2", "atom": "Mg1", "which_is": "Mg in MgCp2, bonded to 6 C, and to O of the surface", "atoms_like_it_with_itself": 1, "bond_lengths_ang": {"C": [2.33, 2.33, 2.33, 2.34, 2.34, 2.34], "surface O": [1.97]}, "height_over_the_clean_face's_outermost_heavy_atom_ang": 1.4, "binding_energy_eV": {"r²SCAN": 57.28, "HSE06": 57.37, "PBEsol": 57.07}, "shifts": [{"from": "free MgCp2's Mg bonded to 10 C", "eV": {"r²SCAN": 0.62, "HSE06": 0.71, "PBEsol": 0.57}, "initial-state_part_in_r²SCAN_eV": 1.31, "final-state_part_in_r²SCAN_eV": -0.69}], "in_r²SCAN": {"bader_charge_without_and_with_the_hole_e": [1.66, 2.09], "species'_gain_of_bader_electrons_with_the_hole": 0.14, "correction_for_the_hole's_images_already_included_eV": 2.5}}, {"line": "C 1s", "atom": "C2", "which_is": "C in MgCp2, bonded to H and 2 C, and to Si of the surface", "atoms_like_it_with_itself": 1, "bond_lengths_ang": {"H": [1.1], "C": [1.48, 1.48], "surface Si": [1.95]}, "height_over_the_clean_face's_outermost_heavy_atom_ang": 0.2, "binding_energy_eV": {"r²SCAN": 290.7, "HSE06": 290.79, "PBEsol": 290.79}, "shifts": [{"from": "free MgCp2's C bonded to H, 2 C and Mg", "eV": {"r²SCAN": 0.73, "HSE06": 0.78, "PBEsol": 0.71}, "initial-state_part_in_r²SCAN_eV": 1.42, "final-state_part_in_r²SCAN_eV": -0.69}], "in_r²SCAN": {"bader_charge_without_and_with_the_hole_e": [-0.56, -1.37], "species'_gain_of_bader_electrons_with_the_hole": 0.18, "correction_for_the_hole's_images_already_included_eV": 2.41}}, {"line": "C 1s", "atom": "C3", "which_is": "C in MgCp2, bonded to H, 2 C and Mg", "atoms_like_it_with_itself": 5, "bond_lengths_ang": {"H": [1.08], "C": [1.42, 1.42], "Mg": [2.33]}, "height_over_the_clean_face's_outermost_heavy_atom_ang": 2.4, "binding_energy_eV": {"r²SCAN": 290.28, "HSE06": 290.35, "PBEsol": 290.34}, "shifts": [{"from": "free MgCp2's C bonded to H, 2 C and Mg", "eV": {"r²SCAN": 0.31, "HSE06": 0.34, "PBEsol": 0.25}, "initial-state_part_in_r²SCAN_eV": 0.94, "final-state_part_in_r²SCAN_eV": -0.63}], "in_r²SCAN": {"bader_charge_without_and_with_the_hole_e": [-0.14, -1.28], "species'_gain_of_bader_electrons_with_the_hole": 0.08, "range_of_the_like_atoms'_initial-state_shifts_from_this_one_eV": [-0.06, 0.02], "correction_for_the_hole's_images_already_included_eV": 2.57}}, {"line": "C 1s", "atom": "C4", "which_is": "C in MgCp2, bonded to H, 2 C and Mg", "atoms_like_it_with_itself": 1, "bond_lengths_ang": {"H": [1.08], "C": [1.37, 1.48], "Mg": [2.34]}, "height_over_the_clean_face's_outermost_heavy_atom_ang": 1.4, "doubt": "Its energy was slow to settle, probably as electrons drifted into a level that the hole pulls down. So every functional's value may include some or all of that transfer, and a measured line may be split, or lie higher. ", "binding_energy_eV": {"r²SCAN": 290.77, "HSE06": 290.9, "PBEsol": 290.84}, "shifts": [{"from": "free MgCp2's C bonded to H, 2 C and Mg", "eV": {"r²SCAN": 0.8, "HSE06": 0.89, "PBEsol": 0.76}, "initial-state_part_in_r²SCAN_eV": 1.74, "final-state_part_in_r²SCAN_eV": -0.94}], "in_r²SCAN": {"bader_charge_without_and_with_the_hole_e": [-0.35, -1.32], "species'_gain_of_bader_electrons_with_the_hole": 0.12, "correction_for_the_hole's_images_already_included_eV": 2.47}}, {"line": "C 1s", "atom": "C5", "which_is": "C in MgCp2, bonded to H and 2 C", "atoms_like_it_with_itself": 2, "bond_lengths_ang": {"H": [1.08], "C": [1.36, 1.44]}, "height_over_the_clean_face's_outermost_heavy_atom_ang": 2.2, "binding_energy_eV": {"r²SCAN": 290.72, "HSE06": 290.79, "PBEsol": 290.75}, "shifts": [{"from": "free MgCp2's C bonded to H, 2 C and Mg", "eV": {"r²SCAN": 0.75, "HSE06": 0.78, "PBEsol": 0.67}, "initial-state_part_in_r²SCAN_eV": 1.4, "final-state_part_in_r²SCAN_eV": -0.65}], "in_r²SCAN": {"bader_charge_without_and_with_the_hole_e": [-0.08, -1.22], "species'_gain_of_bader_electrons_with_the_hole": 0.12, "range_of_the_like_atoms'_initial-state_shifts_from_this_one_eV": [0.0, 0.18], "correction_for_the_hole's_images_already_included_eV": 2.48}}, {"line": "C 1s", "atom": "C6", "which_is": "C in MgCp2, bonded to H and 2 C", "atoms_like_it_with_itself": 1, "bond_lengths_ang": {"H": [1.08], "C": [1.37, 1.44]}, "height_over_the_clean_face's_outermost_heavy_atom_ang": 2.5, "binding_energy_eV": {"r²SCAN": 291.28, "HSE06": 291.43, "PBEsol": 291.29}, "shifts": [{"from": "free MgCp2's C bonded to H, 2 C and Mg", "eV": {"r²SCAN": 1.31, "HSE06": 1.42, "PBEsol": 1.2}, "initial-state_part_in_r²SCAN_eV": 2.05, "final-state_part_in_r²SCAN_eV": -0.74}], "in_r²SCAN": {"bader_charge_without_and_with_the_hole_e": [-0.03, -1.25], "species'_gain_of_bader_electrons_with_the_hole": 0.14, "correction_for_the_hole's_images_already_included_eV": 2.48}}, {"line": "Si 2p3/2", "atom": "Si7", "which_is": "surface Si bonded to 4 O, and to C of the species", "atoms_like_it_with_itself": 1, "bond_lengths_ang": {"O": [1.67, 1.72, 1.72, 1.99], "species C": [1.95]}, "height_over_the_clean_face's_outermost_heavy_atom_ang": -1.4, "binding_energy_eV": {"r²SCAN": 108.76, "HSE06": 108.83, "PBEsol": 108.55}, "shifts": [{"from": "the substrate's own line", "eV": {"r²SCAN": -0.05, "HSE06": -0.02, "PBEsol": -0.02}, "initial-state_part_in_r²SCAN_eV": 0.57, "final-state_part_in_r²SCAN_eV": -0.62}], "in_r²SCAN": {"bader_charge_without_and_with_the_hole_e": [3.13, 2.89], "correction_for_the_hole's_images_already_included_eV": 2.31}}, {"line": "O 1s", "atom": "O8", "which_is": "surface O bonded to 2 Si, and to Mg of the species", "atoms_like_it_with_itself": 1, "bond_lengths_ang": {"Si": [1.64, 1.99], "species Mg": [1.97]}, "height_over_the_clean_face's_outermost_heavy_atom_ang": -0.5, "binding_energy_eV": {"r²SCAN": 537.3, "HSE06": 537.27, "PBEsol": 537.34}, "shifts": [{"from": "the substrate's own line", "eV": {"r²SCAN": -0.87, "HSE06": -0.89, "PBEsol": -0.84}, "initial-state_part_in_r²SCAN_eV": -0.23, "final-state_part_in_r²SCAN_eV": -0.64}], "in_r²SCAN": {"bader_charge_without_and_with_the_hole_e": [-1.62, -0.94], "correction_for_the_hole's_images_already_included_eV": 2.34}}], "agreement_of_the_functionals": {"shifts_whose_sign_they_agree_on": 7, "shifts_whose_sign_they_disagree_on": 0, "other_shifts_within_0.1_eV_of_zero_in_one_or_more": 1, "their_mean_span": "0.10 eV, or 15% of the shifts' mean size"}, "clean_face's_top_atoms'_binding_energies_in_r²SCAN_eV": ["O bonded to H and Si, 0.3 Å deep: 538.64", "Si bonded to 4 O, 1.1 Å deep: 109.34", "O bonded to 2 Si, 1.6 Å deep: 537.91"], "structure": {"about": "In Å, with z along the outward normal. The atoms with lines are numbered, and the rest of the species and the slab's nearest atoms follow.", "cell_ang": [[12.048, 0.0, 0.0], [-0.184, 12.041, 0.0], [0.0, 0.0, 25.0]], "atoms": ["Mg1 0.00 0.00 0.00", "C2 2.13 -1.68 -1.20", "C3 -2.09 -0.34 0.96", "C4 2.22 -0.73 -0.07", "C5 1.53 -2.75 0.78", "C6 1.88 -1.38 1.09", "Si7 1.05 -1.46 -2.81", "O8 0.17 0.10 -1.96", "C -0.50 0.83 2.13", "C -1.13 -0.44 2.00", "C -2.06 0.98 0.46", "C -1.07 1.71 1.17", "H 0.27 1.09 2.84", "H -0.92 -1.32 2.59", "H -2.75 -1.13 0.62", "H -2.72 1.39 -0.30", "H -0.82 2.75 1.03", "C 1.73 -2.95 -0.55", "H 1.57 -3.87 -1.09", "H 3.09 -1.74 -1.72", "H 2.66 0.27 -0.13", "H 1.89 -0.95 2.08", "H 1.19 -3.48 1.50", "Si -1.09 0.89 -2.64", "O 1.72 -0.31 -3.82", "O 1.90 -2.78 -3.51", "O -0.53 -2.15 -2.79", "O -0.85 2.44 -2.10", "O -2.31 -0.27 -2.48", "H 3.65 -9.56 -1.60", "O -1.33 1.22 -4.20", "O -0.39 -0.91 -5.43", "Si 3.10 -3.26 -4.48", "Si 1.98 0.32 -5.29", "Si -2.15 -1.83 -3.01", "O 3.82 -6.11 -1.98", "O 4.11 -2.03 -4.85", "O -0.17 -3.54 -5.24", "O -3.40 -2.77 -2.42", "O 3.90 -8.64 -1.46", "O 4.08 -4.43 -3.88"]}, "run_times": ["the ground state of a slab in VASP, in PBEsol and then r²SCAN and then HSE06, with its answer to a field (116 atoms): 1,022 s on 16 vCPUs (Intel Xeon).", "a core hole of a slab in VASP, in PBEsol and then r²SCAN and then HSE06, 8 runs (116 atoms): 512 to 916 s each on 16 vCPUs (AMD EPYC, Intel Xeon)."]}